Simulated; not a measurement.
{"formula": "Cu5Si", "space_group": "Cmmm", "property": "Raman spectrum", "method": {"name": "harmonic modes at Γ, from force constants by perturbation theory in r²SCAN", "program": "The DFT code, with our own scripts for the modes and their symmetries", "known_error": "In our tests on 8 metals, half of 23 measured Raman lines were met within 2.1%, but three were 13 to 15% off."}, "notes": ["The lines' areas aren't calculated.", "The k-points can move a metal's low modes far: in our tests a denser mesh raised one by half in one metal, and made a large imaginary one real in another."], "caution": "Some of these results are doubtful; see the notes after them.", "structure": {"cell": {"a": 3.627, "b": 10.497, "c": 3.64}, "sites": [["Cu", "2a", 0, 0, 0], ["Cu", "4i", 0, 0.3337, 0], ["Cu", "4j", 0, 0.1629, 0.5], ["Si", "2c", 0.5, 0, 0.5]], "relaxed_in": "r²SCAN", "starting_structure": "a calculated one from the Alexandria database"}, "values": {"lines_allowed_by_symmetry": 6, "strongest_line_cm-1": null, "strongest_line_percent_of_area": null, "strongest_line_efficiency_1e-9_per_cm_per_sr": null, "total_efficiency_1e-9_per_cm_per_sr": null, "lines": [{"frequency_cm-1": 153, "symmetry": "B3g", "kinetic_energy_and_motion": "Cu 100%"}, {"frequency_cm-1": 156, "symmetry": "B1g", "kinetic_energy_and_motion": "Cu 100%"}, {"frequency_cm-1": 164, "symmetry": "Ag", "kinetic_energy_and_motion": "Cu 100%"}, {"frequency_cm-1": 190, "symmetry": "B3g", "kinetic_energy_and_motion": "Cu 100%"}, {"frequency_cm-1": 220, "symmetry": "Ag", "kinetic_energy_and_motion": "Cu 100%"}, {"frequency_cm-1": 229, "symmetry": "B1g", "kinetic_energy_and_motion": "Cu 100%"}], "optical_modes_by_where_symmetry_allows_them": {"Raman": "2Ag + 2B1g + 2B3g", "infrared": "3B1u + 3B2u + 3B3u"}}, "ground_state": {"method": "r²SCAN", "program": "dft", "energy_above_hull_meV_per_atom": 28, "magnetic_order": "none"}, "notes_on_the_results": {"notes": ["In r²SCAN the crystal has no gap, so any laser would be in resonance.", "A separate calculation of its harmonic spectrum, by frozen waves, found no imaginary mode at its own wavevectors.", "The remaining notes are on the crystal's structure and ground state.", "Another structure of this formula, one from Alexandria in space group P-62m, lies 13 meV per atom below the crystal."]}, "run_times": {"this_property": ["r²SCAN DFPT Γ-point phonons with their ground state (6 atoms, 1,344 k-points): 14 min on 16 vCPUs (Intel Xeon)."]}}